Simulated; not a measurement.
{"formula": "Rb2RhO4", "space_group": "C2/m", "property": "magnetic ordering temperature, exchange couplings and magnons", "method": {"name": "r²SCAN fit to collinear orders' energies, with a classical Monte Carlo", "program": "The DFT code and UppASD 6.0.2", "known_error": "On insulators in our tests, it came within a quarter of the measured ordering temperature for 8 of 17, and was mostly too high."}, "notes": ["These values belong to the calculated collinear order, which may well not be the real one, and another order would have others.", "The couplings are from the energies of collinear orders, with the relaxed crystal held. 16 runs were made, in cells of up to 28 atoms. The k-meshes have 36 to 72 points.", "The model leaves out anisotropy, which can hold a collinear order against a small gain.", "The Curie–Weiss temperature is much rougher than an ordering temperature, and can have the wrong sign where couplings compete.", "A coupling's neighbours are the number of such pairs that an atom of its first site has, on average.", "With the same couplings, quantum spins S would have mean-field and Curie–Weiss temperatures (S + 1)/S times as large as these classical ones.", "The remaining notes are on the crystal's structure and ground state.", "r²SCAN can choose the wrong magnetic order, or give one to a crystal that really has none."], "caution": "Some of these results are doubtful; see the notes after them.", "structure": {"cell": {"a": 13.025, "b": 6.136, "c": 7.852, "beta": 116.82}, "sites": [["Rb", "4i", 0.0197, 0, 0.2423], ["Rb", "4i", 0.3456, 0, 0.2453], ["Rh", "4i", 0.3217, 0, 0.774], ["O", "4i", 0.1682, 0, 0.6468], ["O", "4i", 0.4065, 0, 0.6487], ["O", "8j", 0.1432, 0.258, 0.0829]], "relaxed_in": "r²SCAN", "starting_structure": "a calculated one from the Alexandria database"}, "values": {"neel_temperature_K": null, "mean_field_temperature_K": null, "curie_weiss_temperature_K": -28, "model_keeps_the_order": false, "magnon_bandwidth_meV": null, "mean_spins_with_what_they_induce_μB": {"Rh": 1.0}, "chief_couplings": [{"pair": "Rh–Rh", "distance_Å": 4.39, "neighbours": 1, "spins": "opposed", "J_meV": -4.05}, {"pair": "Rh–Rh", "distance_Å": 4.92, "neighbours": 2, "spins": "half opposed", "J_meV": -0.48}, {"pair": "Rh–Rh", "distance_Å": 5.61, "neighbours": 2, "spins": "half opposed", "J_meV": -0.25}, {"pair": "Rh–Rh", "distance_Å": 6.14, "neighbours": 2, "spins": "opposed", "J_meV": -0.89}, {"pair": "Rh–Rh", "distance_Å": 7.2, "neighbours": 4, "spins": "half opposed", "J_meV": 0.02}, {"pair": "Rh–Rh", "distance_Å": 7.5, "neighbours": 1, "spins": "opposed", "J_meV": -0.06}]}, "ground_state": {"method": "r²SCAN", "program": "dft", "energy_above_hull_meV_per_atom": 94, "magnetic_order": "antiferromagnetic"}, "notes_on_the_results": {"notes": ["They are fitted to E = −Σ J e·e over pairs of unit vectors, so a positive J favours parallel spins. There are 7 couplings, out to 7.5 Å, which take in those of longer bonds. Of the couplings, 1 is too small to tell from none, and taken as none. The fit misses the energies by 0.02 meV per spin, where those energies span 6.6 meV per spin.", "All of one atom's couplings add up to: Rh +5.90 meV. In such a sum each counts as positive where it favours this order. In the model, parallel spins lie 6.6 meV per spin above this order, with the structure held.", "Cooled in UppASD, the model ends in a spiral or canted state, 0.08 meV per spin below this order. That gain is 2.7% of the cooled state's energy. In that state the Rh–Rh pairs at 4.92 Å that are parallel in this order have a mean cosine of −0.22, and the Rh–Rh pairs at 4.92 Å that are opposed in this order have a mean cosine of −0.17.", "In a classical Monte Carlo (UppASD) the cooled state orders at 5.5 K, against 23 K in mean field. Since that state isn't the collinear order that was calculated, neither of its temperatures is given as a value.", "The remaining notes are on the crystal's structure and ground state.", "Without a U, the gap in r²SCAN of a compound with moments on an open d shell can be several times too narrow.", "The ground state leaves out spin–orbit coupling, which is strong on Rh, and can change or remove the moments, and with them the order and any gap."]}, "run_times": {"this_property": ["r²SCAN single point, 16 runs (spin-polarised): from 12 s (14 atoms, 72 k-points) to 42 s (28 atoms, 36 k-points) on 16 vCPUs (Intel Xeon), summing to 6.0 min.", "UppASD, classical Heisenberg Monte Carlo temperature scan with the model's ground state (4 spins and 24 couplings per cell, supercells of some thousands of spins): 35 s on 16 vCPUs (AMD EPYC).", "Together these used 1.8 vCPU-hours."]}}